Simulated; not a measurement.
{"formula": "Cu6AgGa", "space_group": "P-6m2", "property": "plasma frequency and Fermi velocity", "method": {"name": "r²SCAN", "program": "The DFT code and BoltzTraP2 26.3.1", "known_error": "In our tests on 28 metals, its plasma frequencies missed the measured ones by 13% in the median and were mostly too high, most of all in the magnets Fe and FeSn, at 1.7 and 2.6 times the measured."}, "notes": ["BoltzTraP2 interpolated the bands from 1040 irreducible k-points. The sums over the Fermi surface are at 300 K, without spin–orbit coupling. The plasma frequency is Drude's, unscreened. All electrons are taken to have one mean free path λ, which isn't calculated. Correlations that make electrons heavier are left out."], "values": {"plasma_frequency_eV": 6.96, "rms_fermi_velocity_1e5_m_per_s": 9.59, "resistivity_times_mean_free_path_1e-16_ohm_m2": 10.3, "lowest_plasma_frequency_eV": 6.41, "highest_plasma_frequency_eV": 7.94, "resistivity_times_mean_free_path_along_best_axis_1e-16_ohm_m2": 8.15, "resistivity_times_mean_free_path_along_worst_axis_1e-16_ohm_m2": 11.8}, "structure": {"cell": {"a": 5.228, "c": 4.244}, "sites": [["Cu", "3j", 0.5016, 0.4984, 0], ["Cu", "3k", 0.827, 0.173, 0.5], ["Ag", "1a", 0, 0, 0], ["Ga", "1d", "1/3", "2/3", 0.5]], "relaxed_in": "r²SCAN", "starting_structure": "a calculated one from the Alexandria database"}, "ground_state": {"method": "r²SCAN", "program": "dft", "energy_above_hull_meV_per_atom": 51, "magnetic_order": "none"}, "notes_on_the_results": {"notes": ["The plasma frequency is 6.41 eV in the ab plane and 7.94 along c, with a root mean square of 6.96. On their own k-mesh, these sums have 0.25 states per eV and atom at the Fermi level.", "The resistivity times λ is 11.8 × 10⁻¹⁶ Ω m² in the ab plane and 8.15 along c, with a harmonic mean of 10.3."]}, "run_times": {"this_property": ["r²SCAN single point with band energies, 2 runs (8 atoms, 576 k-points): 28 s (bands at 72 k-points) and 47 s (bands at 189 k-points) on 4 vCPUs (AMD EPYC).", "r²SCAN single point with band energies, 5 runs (8 atoms, 576 k-points): from 14 s (bands at 320 k-points) to 35 s (bands at 1,040 k-points) on 16 vCPUs (AMD EPYC), summing to 98 s.", "BoltzTraP2, band interpolation and Boltzmann transport, 4 runs (8 atoms, 5 bands): from 9 s (72 irreducible k-points) to 16 s (1,040 irreducible k-points) on 4 vCPUs (Intel Xeon), summing to 46 s.", "Together these used 34 vCPU-minutes."]}}